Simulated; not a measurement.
{"step": "C–H + H on an anion → bare C + H₂, in a cell of charge +1", "site": "a dangling bond on C, backed by three C", "place": "0.7 Å into the diamond from interface 1, diamond(111) under SiO₂", "stack": "SiO₂ on diamond(111)", "series": ["H that takes the H off one passivated site (at H202, a dangling bond on C, backed by three C) in a stack of SiO₂ on diamond(111), by that H"], "model": "The clean cell has 294 atoms and is 10.1 × 11.0 Å in the plane. It repeats 10 Å of diamond and 10 Å of amorphous SiO₂, with no vacuum. In the plane the diamond has r²SCAN's lattice constant (a = 3.560 Å). The film is one small, fully bonded network of about 2.2 g/cm³, which stands in for the glass. Each face has 18 C–O bonds to the film. In r²SCAN the oxide's conduction band lies under the diamond's. The cell is one of 48 networks that were annealed by switching bonds under a model of springs, with four H atoms on chosen sorts of site. The learned potential PET-MAD relaxed the lowest, and r²SCAN chose among eight for a low energy, a clean gap, a small field in the channel and a usual density. The cell was aged until 47 anneals and pushes with PET-MAD proposed nothing that r²SCAN put 0.01 eV lower. r²SCAN then relaxed its atoms and its period. A real interface has many local structures, and this is only one.", "method": "Plane-wave PAW DFT in our DFT code, with waves that fade out about a cutoff of 510 eV and end at 561, the one k-point (¼, ¼, ¼) and 0.01 eV of Gaussian smearing. A model of springs sketched routes for this step, with its possible partners and the sides from which they meet. A learned potential followed those, and proposed 4 routes. The meta-GGA r²SCAN took a single point at each one's top, and relaxed the ends of each, with all atoms free in a fixed lattice. It ran a climbing-image nudged elastic band of five inner images on 3 of them, and the one with about the lowest top is given, with a preference for the named bonds and for low ends. The screened hybrid HSE06 then relaxed that route's ends and band again. The values in the double range-separated hybrid HISS are single points on HSE06's structures. A charge's periodic images are removed by this study's own solution of Komsa and Pasquarello's model for layered dielectrics. A band edge is the bulk's in the same functional, lined up by the potential in its layer. Every functional's start, top and end were solved with a search for lower electronic states. This is one step at one site of one model, and another mechanism can be lower. The energies have no vibrations, tunnelling or temperature.", "known_errors": "Against 10 measured activation energies of H₂'s reaction with dangling bonds and of the H's loss, with zero-point terms, HSE06 was 0.35 eV off on average (16% of their size). That missed our marks, but beat predicting no change between like cases. The others' mean misses were: HISS 0.36 eV (17%), r²SCAN 0.39 eV (18%). At the Si and Ge of a channel, its barriers counted from H₂ in the gas were on average 0.33 eV too low (21%), and its energies to free an H atom 0.48 eV too high (18%). Some of the measured barriers count from H₂ dissolved in the oxide, which could move that first error by 0.1 eV (6%) either way. Those are all in Si, SiGe, SiC or SiO₂, and no other material's, passivant's or step's energy was checked. In 162 cases drawn at random, a wider search from another seed found a top over 0.1 eV lower in r²SCAN for 11, by up to 1.05 eV (65% of its barrier). In 124 cases, VASP's r²SCAN barrier on the same structures differed by 0.01 eV on average (0.9%). A site alone was relaxed once from the clean stack's structure, with no search for lower forms. ", "conventions": "The reaction energy is the end's less the start's. Each is this route's own local minimum, with the reactants or the products side by side, and their lowest form can lie well under it. Atoms keep their numbers in the clean stack, but for added ones and the site's own H, which follow those, and z runs across the layers. Each near atom is given in one periodic image, so a bond may cross the cell's edge. An IAO charge is an atom's charge in our DFT code's intrinsic atomic orbitals. This thin cell's gap is wider than the bulk's, so it can hold a carrier on atoms that it would leave in a thick layer.", "bonds_in_HSE06": {"broken": ["C193–H295", "O275–H296", "O287–H296"], "formed": ["H295–H296"]}, "barrier_eV": {"HSE06": 3.32, "HISS": 3.57, "r²SCAN": 3.02}, "reverse_barrier_eV": {"HSE06": 0.33, "HISS": 0.3, "r²SCAN": 0.36}, "reaction_energy_eV": {"HSE06": 2.99, "HISS": 3.28, "r²SCAN": 2.66}, "eV over the neutral dangling bond alone, H₂ in the gas and a hole at the valence edge of diamond": {"start": {"HSE06": -2.98, "HISS": -3.43, "r²SCAN": -2.33}, "top": {"HSE06": 0.34, "HISS": 0.15, "r²SCAN": 0.69}, "end": {"HSE06": 0.01, "HISS": -0.15, "r²SCAN": 0.32}}, "agreement_of_the_functionals": {"spread_of_the_barrier": "0.55 eV, or 17% of HSE06's barrier", "all_give_the_reaction_energy_one_sign": true}, "paths": {"HSE06": {"distance_along_it_angstrom": [0.0, 0.75, 1.5, 2.17, 2.94, 4.14, 5.08], "uncorrected_energy_eV": [0.0, 0.54, 2.03, 3.04, 3.4, 3.2, 3.11], "lengths_angstrom": {"C193–H295": [1.08, 1.09, 1.16, 1.59, 2.26, 3.1, 3.27], "O275–H296": [1.37, 1.75, 2.08, 2.14, 2.23, 2.53, 3.22], "O287–H296": [1.06, 0.99, 1.28, 1.95, 2.11, 2.45, 3.13], "H295–H296": [2.25, 1.71, 1.18, 0.83, 0.75, 0.74, 0.74]}}, "r²SCAN": {"distance_along_it_angstrom": [0.0, 0.89, 1.78, 2.71, 3.51, 4.19, 5.0], "uncorrected_energy_eV": [0.0, 0.7, 2.6, 3.1, 2.97, 2.85, 2.79], "lengths_angstrom": {"C193–H295": [1.09, 1.1, 1.32, 2.17, 2.73, 3.22, 3.18], "O275–H296": [1.35, 1.84, 2.09, 2.22, 2.38, 2.59, 3.22], "O287–H296": [1.07, 0.99, 1.79, 2.09, 2.29, 2.5, 3.15], "H295–H296": [2.25, 1.61, 0.9, 0.75, 0.74, 0.74, 0.74]}}}, "hydrogen's_vibrations_in_r²SCAN": {"moving_atoms_with_all_others_held": ["H295", "H296"], "harmonic_modes_per_cm": {"start": [909, 1205, 1263, 1322, 1962, 3028], "top": ["364i", 126, 571, 607, 634, 4181], "end": [236, 273, 297, 311, 340, 4413]}, "zero_point_energy_to_add_eV": {"barrier": {"H": -0.221, "D": -0.157}, "reverse_barrier": {"H": 0.016, "D": 0.011}, "reaction_energy": {"H": -0.237, "D": -0.167}}}, "rates": {"about": "Estimates as (kT/h) exp(−barrier/kT), with any zero-point term above, and with no entropy or tunnelling. They are for atoms that already lie as at that end, so the supply of a reactant isn't in them. A barrier under 0.15 eV has none, nor has a path with no top between its ends, or an end that is held or that lies over a dip. The isotope ratio is from the harmonic partition functions of the modes above. An error of 0.1 eV is a factor of 18 at 125 °C, and of 6 at 400 °C.", "forward at 125 °C": {"log10_per_second": {"HSE06": -26.3, "HISS": -29.5, "r²SCAN": -22.5}, "spread_in_decades": 7.0, "rate_over_that_with_D_for_every_moving_H": 4.1}, "forward at 400 °C": {"log10_per_second": {"HSE06": -10.1, "HISS": -11.9, "r²SCAN": -7.8}, "spread_in_decades": 4.1, "rate_over_that_with_D_for_every_moving_H": 2.0}, "reverse at 125 °C": {"log10_per_second": {"HSE06": 8.5, "HISS": 8.9, "r²SCAN": 8.2}, "spread_in_decades": 0.7, "rate_over_that_with_D_for_every_moving_H": 1.3}, "reverse at 400 °C": {"log10_per_second": {"HSE06": 10.6, "HISS": 10.8, "r²SCAN": 10.3}, "spread_in_decades": 0.5, "rate_over_that_with_D_for_every_moving_H": 1.4}}, "electrons_in_HSE06": {"gap of diamond, eV": 5.29, "start": {"iao_charges": {"H295": 0.18, "H296": 0.4, "C193": -0.16, "O287": -0.54}}, "top": {"iao_charges": {"H295": 0.01, "H296": 0.03, "C193": 0.26, "O287": -0.63}, "localised orbitals over the valence edge of diamond": [{"eV": 0.5, "spin": "both", "filling": 0.0, "largest_shares": {"C193": 0.46}}]}, "end": {"iao_charges": {"H295": -0.02, "H296": 0.02, "C193": 0.27, "O287": -0.63}, "localised orbitals over the valence edge of diamond": [{"eV": 0.37, "spin": "both", "filling": 0.0, "largest_shares": {"C193": 0.48}}]}}, "ends_in_HSE06": {"start": [{"atom": "H295", "bonds_angstrom": {"C193": 1.085}}, {"atom": "H296", "bonds_angstrom": {"O287": 1.056, "O275": 1.372}, "bond_angles_degrees": [155.0]}, {"atom": "C193", "bonds_angstrom": {"H295": 1.085, "C174": 1.523, "C176": 1.526, "C172": 1.528}, "bond_angles_degrees": [107.0, 109.3, 109.8, 110.1, 110.1, 110.5]}, {"atom": "O287", "bonds_angstrom": {"H296": 1.056, "C194": 1.511, "Si216": 1.718}, "bond_angles_degrees": [104.5, 111.1, 134.5]}], "end": [{"atom": "H295", "bonds_angstrom": {"H296": 0.743}}, {"atom": "H296", "bonds_angstrom": {"H295": 0.743}}, {"atom": "C193", "bonds_angstrom": {"C174": 1.459, "C176": 1.46, "C172": 1.46}, "bond_angles_degrees": [117.6, 117.9, 118.0]}, {"atom": "O287", "bonds_angstrom": {"C194": 1.414, "Si216": 1.626}, "bond_angles_degrees": [113.7]}]}, "near_atoms_in_HSE06_angstrom": {"start": {"H296": [-1.39, -0.95, -0.25], "H295": [0.37, 0.28, -0.93], "O287": [-0.87, -1.83, -0.49], "O275": [-2.09, 0.2, -0.54], "C193": [0.34, 0.27, -2.02], "O241": [1.63, -1.79, -0.65], "O272": [-0.91, 2.38, -0.53], "Si216": [0.54, -2.61, 0.13], "C172": [0.34, -1.17, -2.52], "C176": [-0.91, 0.99, -2.5], "C194": [-0.91, -1.9, -2.0], "O253": [2.8, 0.28, -0.53], "O256": [1.52, 2.42, -0.57], "C192": [-2.17, 0.26, -1.99], "C174": [1.59, 1.0, -2.5], "C190": [1.61, -1.89, -2.02], "C181": [-0.93, 2.44, -1.95], "C198": [2.85, 0.27, -1.95], "C166": [-2.18, -1.19, -2.47], "C182": [1.58, 2.45, -1.96], "O240": [-3.43, -1.96, -0.56], "O291": [0.32, -4.04, -0.53], "C152": [0.33, -1.18, -4.04], "C164": [-0.93, -3.37, -2.46], "C156": [-0.92, 1.0, -4.03], "C154": [1.6, 1.0, -4.03]}, "top, those over 0.1 Å from the start": {"H296": [0.0, 0.0, 0.0], "H295": [0.52, 0.55, 0.01], "C193": [0.34, 0.27, -2.22]}, "end, those over 0.1 Å from the start": {"H296": [0.14, 0.12, 1.71], "H295": [0.3, 0.34, 1.02], "C193": [0.34, 0.27, -2.26]}}, "other_routes_in_r²SCAN": ["Its top lies 0.58 eV under the given one's, and in it O275–H295 also forms, O287–H295 also forms and H295–H296 doesn't change as named.", "Its top lies 0.00 eV over the given one's."], "run_times": ["r²SCAN relaxation in our DFT code (294 atoms): 35 s on 16 vCPUs (AMD EPYC).", "r²SCAN single point with a search for lower states in our DFT code, 5 runs (293 to 295 atoms): 80 to 258 s each on 16 vCPUs (AMD EPYC, Intel Xeon).", "sketches of the reaction's routes from a model of springs: 4 s on 2 vCPUs (AMD EPYC).", "searches for saddles and their ends with a learned potential, and not DFT (295 atoms): 76 s on one shared H100.", "r²SCAN single point in our DFT code, 4 runs (295 atoms): 29 to 50 s each on 16 vCPUs (AMD EPYC, AMD EPYC 9755, Intel Xeon).", "r²SCAN relaxation of a reaction's end in our DFT code, 9 runs (293 to 295 atoms): 46 to 206 s each on 16 vCPUs (AMD EPYC, Intel Xeon).", "r²SCAN elastic band in our DFT code, 3 runs (295 atoms): 590 to 3,095 s each on 16 vCPUs (AMD EPYC, Intel Xeon).", "HSE06 relaxation in our DFT code (294 atoms): 226 s on 16 vCPUs (AMD EPYC).", "HSE06 single point with a search for lower states in our DFT code (294 atoms): 32 s on one H200.", "HSE06 relaxation of a reaction's end in our DFT code, 2 runs (295 atoms): 198 to 259 s each on 16 vCPUs (AMD EPYC, Intel Xeon).", "HSE06 elastic band in our DFT code (295 atoms): 1,902 s on 32 vCPUs (Intel Xeon).", "HSE06 single point with a search for lower states in our DFT code, 3 runs (295 atoms): 715 to 1,613 s each on 16 vCPUs (AMD EPYC, AMD EPYC 9755, Intel Xeon).", "HSE06 relaxation of a reaction's end in our DFT code (293 atoms): 22 s on one H100.", "HSE06 single point with a search for lower states in our DFT code (293 atoms): 37 s on one H100.", "HISS single point with a search for lower states in our DFT code, 3 runs (295 atoms): 925 to 1,142 s each on 16 vCPUs (AMD EPYC).", "HISS single point with a search for lower states in our DFT code (294 atoms): 50 s on one H200.", "HISS single point with a search for lower states in our DFT code (293 atoms): 43 s on one H100.", "r²SCAN displacements of hydrogen in our DFT code, 3 runs (295 atoms): 293 to 422 s each on 16 vCPUs (AMD EPYC, Intel Xeon)."]}